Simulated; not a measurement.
{"formula": "CuPS4", "space_group": "C2/c", "property": "dielectric response", "method": {"name": "r²SCAN perturbation theory for the field, and r²SCAN+rVV10 finite displacements for the vibrations, at 0 K", "program": "dft", "known_error": "In our tests against measurements, in r²SCAN, electronic permittivities over 5, in transition metals' compounds, were typically 16% too high (12 crystals), and static ones under 20 in those compounds were 13% off (10, mostly measured at room temperature)."}, "notes": ["In our tests on crystals that have gaps under 1.5 eV and no Pb or Bi, the electronic permittivity was up to 40% off.", "Our six compounds of Cu had electronic permittivities 15 to 38% too high.", "The indices and the reflectance, at normal incidence, hold well below the gap and above the vibrations, and the polarisability is by Clausius and Mossotti's relation. A single permittivity is a mean over directions, and the single index and the reflectance follow from the mean electronic permittivity. The principal indices are listed lowest first, and the birefringence is their spread.", "Tensors have x along a and y in the plane of a and b, and a Born tensor is that of the atom at its site's listed position, with a row for each direction of the field. An element's sites are numbered in the structure's order.", "The listed frequencies are harmonic, at Γ and transverse, with each degenerate set given once. Stability away from Γ wasn't calculated.", "The remaining notes are on the crystal's structure and ground state.", "r²SCAN+rVV10 puts Cu's and Ag's filled d levels too high, so such a compound's gap is typically 0.6 to 1.1 eV too narrow, and can close."], "caution": "Some of these results are doubtful; see the notes after them.", "structure": {"cell": {"a": 12.118, "b": 8.934, "c": 5.573, "beta": 106.93}, "sites": [["Cu", "4c", 0.25, 0.25, 0], ["P", "4e", 0, 0.7483, 0.25], ["S", "8f", 0.0986, 0.3687, 0.0508], ["S", "8f", 0.1305, 0.1342, 0.6752]], "relaxed_in": "r²SCAN+rVV10", "starting_structure": "a calculated one from the Alexandria database"}, "values": {"static_permittivity": 8.13, "electronic_permittivity": 6.42, "ionic_permittivity": 1.71, "refractive_index": 2.53, "principal_refractive_indices": [2.085, 2.234, 3.149], "birefringence": 1.065, "reflectance_below_the_gap": 0.188, "electronic_polarisability_Å3_per_formula_unit": 22.2, "static_permittivity_tensor": [[13.1, 0, 3.81], [0, 5.17, 0], [3.81, 0, 6.17]], "electronic_permittivity_tensor": [[9.14, 0, 1.94], [0, 4.99, 0], [1.94, 0, 5.13]], "born_charges_e": [{"site": "Cu", "mean": 0.34, "tensor": [[0.77, 0.27, 0.23], [-0.04, -0.01, -0.08], [0.2, -0.21, 0.26]]}, {"site": "P", "mean": 2.83, "tensor": [[5.42, 0, 2.05], [0, 1.22, 0], [2.48, 0, 1.85]]}, {"site": "S1", "mean": -0.81, "tensor": [[-1.7, 0.21, -0.26], [0.06, -0.31, -0.03], [-0.71, 0.12, -0.41]]}, {"site": "S2", "mean": -0.78, "tensor": [[-1.39, -0.14, -0.88], [0.01, -0.29, 0.14], [-0.62, 0.07, -0.65]]}], "infrared_active_frequencies_cm-1": [75, 80, 80, 127, 142, 143, 169, 225, 234, 247, 359, 370, 378, 378, 423, 550, 554, 598], "permittivity_that_each_adds": [0.06, 0.09, 0.0, 0.0, 0.01, 0.0, 0.0, 0.02, 0.03, 0.86, 0.27, 0.0, 0.01, 0.0, 0.0, 0.02, 0.01, 0.33], "other_optical_frequencies_cm-1": [61, 73, 73, 123, 187, 190, 203, 283, 284, 326, 328, 430, 548, 561, 611], "highest_polar_longitudinal_frequency_cm-1": 631}, "ground_state": {"method": "r²SCAN+rVV10", "program": "dft", "energy_above_hull_meV_per_atom": 51, "magnetic_order": "none"}, "notes_on_the_results": {"notes": ["The least direct gap is only 1.10 eV in r²SCAN+rVV10, whose gaps are usually too narrow, so the electronic permittivity and the figures that grow with it may be too large. In our tests r²SCAN's ε∞ was 7% above measurement in GaAs, but 29% in Cu₂O, whose band edge has d states.", "Of the 1.71 that the ions add to the mean permittivity, 0.86 comes from the vibration at 247 cm⁻¹ (kinetic energy 62% S, 26% P and 11% Cu), 0.33 from that at 598 cm⁻¹ (59% P and 40% S) and 0.27 from that at 359 cm⁻¹ (59% Cu and 41% S). The polar vibrations' mean frequency, weighted by what each adds and taken over inverse squares, is 223 cm⁻¹. That leaves out those under 80 cm⁻¹, which together add only 0.06.", "The lowest optical vibration's kinetic energy is 92% S, and the highest one's 62% P and 38% S.", "The structure's symmetry forbids piezoelectricity.", "The remaining notes are on the crystal's structure and ground state.", "The crystal's relaxation began in space group P-1 with 12 atoms in the primitive cell, and ended within 0.03 Å of the higher symmetry of space group C2/c.", "Learned potentials relaxed some other structures of this formula and put them higher, and DFT didn't calculate them, so one may still be lower."]}, "run_times": {"this_property": ["r²SCAN+rVV10 finite-difference Γ-point phonons with their ground state (12 atoms, 80 k-points): 3.4 min on 16 vCPUs (Intel Xeon).", "r²SCAN DFPT permittivity and Born charges with their ground state (12 atoms, 80 k-points, further k-points of its own for the field's response): 27 s on 16 vCPUs (AMD EPYC).", "Together these used 61 vCPU-minutes."]}}